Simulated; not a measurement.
{"formula": "La2CoAgN", "space_group": "P4/mmm", "property": "magnetocrystalline anisotropy and orbital moments", "method": {"name": "r²SCAN with spin–orbit coupling, in the projected form, by second variation, summed by tetrahedra", "program": "dft", "known_error": "On 20 ferromagnetic metals in our tests, given their measured structures and orders, it had the measured easy direction for 16 and the anisotropy constant within a factor of two for 10, but another order can reverse its sign. r²SCAN has no unique form for spins that can tilt. On 60 random magnets with small cells, in the DFT code but with smearing, older PAW data and coarser k-meshes, the spin–orbit part in its multicollinear form, which we trust less, differed from the projected form's by a median of 21%, and had the other sign for 6. In the projected form, second variation came within 10% of self-consistent runs for 56 of the 58 of those that had both."}, "notes": ["The anisotropy is for 0 K, and includes the dipolar energy. We haven't tested the orbital moments against measurements.", "The remaining notes are on the crystal's structure and ground state.", "r²SCAN can give a metal moments that are too large, or that the real one lacks, and can choose the wrong order.", "r²SCAN puts the magnetic metals Cr, Fe and Co too low in energy beside many of their compounds, so this crystal's energy above the hull may be too high."], "structure": {"cell": {"a": 5.299, "c": 3.681}, "sites": [["La", "2e", 0, 0.5, 0.5], ["Co", "1a", 0, 0, 0], ["Ag", "1c", 0.5, 0.5, 0], ["N", "1b", 0, 0, 0.5]], "relaxed_in": "r²SCAN", "starting_structure": "a calculated one from the Alexandria database"}, "values": {"anisotropy_constant_MJ_per_m3": 0.077, "anisotropy_energy_meV_per_magnetic_atom": 0.05, "easy_axis": "a", "hard_axis": "b", "direction_is_clear_of_the_k_point_error": true, "orbital_moments_μB": {"spins along a": {"La": -0.005, "Co": 0.071, "N": 0.003}, "spins along c": {"La": -0.008, "Co": 0.081, "N": -0.003}}}, "ground_state": {"method": "r²SCAN", "program": "dft", "energy_above_hull_meV_per_atom": 93, "magnetic_order": "antiferromagnetic"}, "notes_on_the_results": {"notes": ["In the calculated order, spins are parallel out to 3.68 Å, and opposed in half of the Co–Co pairs at 5.30 Å and in half at 6.45 Å. The real crystal's pattern can be another.", "Spin–orbit coupling is added to the collinear state by second variation. In r²SCAN the spin moments within atomic spheres are La ±0.05 and 0.00; Co ±1.50; N ±0.14 μB.", "The easiest direction is a. Spins along c cost 0.050 meV per magnetic atom more, and along b, the hardest, 0.061. The barrier between the first two is K = 0.077 MJ/m³, to within about 0.008 from the k-points and how they are summed. The order has less symmetry than the crystal, and this is for the domain whose spins are reversed by the shortest step along b and kept by that along a.", "In meV per magnetic atom, the energy along c less that along a is made of +0.063 from spin–orbit coupling in second variation with smearing, +0.005 from removing the smearing and −0.019 from the dipolar fields between the atoms (without a sample's shape). Half the change in each element's spin–orbit energy is La +0.045, Co −0.023, Ag +0.028, N +0.016. That splits what two elements cause together equally between them, and would add up to the first part if second order were exact.", "Orbital moments are means over a site's atoms, projected on orthogonalised (Löwdin) atomic orbitals, in second variation, and positive where parallel to the atom's spin.", "The dipolar part is summed over the spin density of the run without spin–orbit coupling. It leaves out each atom's field on itself, taking an atom to be all the points that lie nearest to it.", "In its projected form, r²SCAN sees the spin density only along the direction that is being tested, so a tilt of the spins away from that direction has no exchange field.", "The finest k-mesh has 1,728 points. The directions' energies are summed on it by tetrahedra, which have no smearing but converge more slowly with the k-mesh. The density, the spin and orbital moments and the elements' shares have a Gaussian smearing of 0.1 eV. The PAW data and the cutoff, of 561 eV, are the defaults of the DFT code."]}, "run_times": {"this_property": ["r²SCAN single point (10 atoms, 216 k-points, spin-polarised): 61 s on 4 vCPUs (Intel Xeon).", "NumPy and SciPy, dipolar sum over the spin density: 9 s on 4 vCPUs (Intel Xeon).", "r²SCAN single point with force-theorem magnetic anisotropy, continued from the converged state (10 atoms, 216 k-points, 1,728-point k-mesh for the non-self-consistent bands, spin-polarised): 7.4 min on 4 vCPUs (Intel Xeon).", "Together these used 34 vCPU-minutes."]}}